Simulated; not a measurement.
{"formula": "Cs5IO6", "space_group": "C2/m", "property": "spin–orbit splittings at the band edges", "method": {"name": "r²SCAN with spin–orbit coupling", "program": "dft", "known_error": "In our tests on 11 semiconductors with no atom heavier than tellurium, r²SCAN's split-off energies were typically 5% under the measured ones (in Carrier and Wei, arXiv:cond-mat/0403409), while its gaps are usually too narrow, and its spin splittings have had only one test against measurement (Sakano et al., arXiv:1205.3005)."}, "notes": ["The bands, and so the gap, were made self-consistent with spin–orbit coupling, with no atom moved.", "The crystal has an inversion, which with time reversal keeps every level twofold, so no band's spins are split.", "Coordinates of k are in the reciprocal axes of the conventional cell.", "The remaining notes are on the crystal's structure and ground state.", "The gap in r²SCAN is typically 20 to 30% too narrow, by our tests."], "values": {"r²SCAN_gap_without_the_coupling_eV": 2.15, "r²SCAN_gap_with_the_coupling_eV": 2.16, "valence_top_at": "zone-boundary point k = (0, 0, 0.5)", "conduction_bottom_at": "Γ", "valence_spin_splitting_meV": 0, "valence_spin_splitting_coefficient_α_eV_Å": 0, "conduction_spin_splitting_meV": 0, "conduction_spin_splitting_coefficient_α_eV_Å": 0}, "structure": {"cell": {"a": 7.077, "b": 12.231, "c": 6.756, "beta": 109.88}, "sites": [["Cs", "2a", 0, 0, 0], ["Cs", "4g", 0, 0.3348, 0], ["Cs", "4h", 0, 0.1671, 0.5], ["I", "2d", 0, 0.5, 0.5], ["O", "4i", 0.3399, 0, 0.6794], ["O", "8j", 0.1684, 0.3897, 0.6724]], "relaxed_in": "r²SCAN", "starting_structure": "a calculated one, made by putting other elements into a structure from the Materials Project or the Crystallography Open Database and relaxing it with the learned potential PET-OMat"}, "ground_state": {"method": "r²SCAN", "program": "dft", "energy_above_hull_meV_per_atom": 0, "magnetic_order": "none"}, "notes_on_the_results": {"notes": ["Without the coupling, the valence edge at the zone-boundary point k = (0, 0, 0.5) has three levels within 199 meV. With it, the second pair of levels there lies 136 meV lower than the first, and the third 200 meV lower. The closest fit to one threefold level has a split-off energy of 23 meV. That doesn't count as a value, since unrelated levels can fit so small an energy by chance.", "Without the coupling, the conduction edge isn't a threefold level that lies clear of the other bands, so it gets no split-off energy."]}, "run_times": {"this_property": ["r²SCAN+SOC single point with band energies (12 atoms, 36 k-points, with a search for the band edges over many further k-points): 14 s on 16 vCPUs (Intel Xeon)."]}}